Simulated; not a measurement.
{"formula": "SrCu3Al5", "space_group": "Cmcm", "property": "relaxed structure and formation energy", "method": {"name": "r²SCAN", "program": "dft", "known_error": "On alloys and other crystals with few anions or none in our tests, it missed measured formation enthalpies by 0.05 eV per atom and volumes by 1.5% on average. Its competing phases and elements may have used any of our builds. Put on one zero, their energies agreed within 0.13 meV per atom in nine of ten, but about one magnetic run in fifty ended in another state."}, "notes": ["A learned potential took the relaxation's first steps, and DFT finished it. No distortion of lower symmetry was looked for, except any that an order of spins or orbitals brings, so the crystal may be unstable against one.", "The hull is built from a list of measured and predicted phases of these elements, in the same method. Most of those were relaxed by a learned potential and then loosely by DFT, which in a few left the potential's cell as it was.", "In our tests the cohesive energies of 22 transition metals missed by 0.4 eV per atom on average, and a compound carries its elements' errors in proportion.", "The states at the Fermi level are averaged over about 0.1 eV.", "A label such as Cu1 counts that element's sites, in the structure's order.", "The formation energy is relative to fcc Sr (ferromagnetic in r²SCAN, unlike the real metal; the moments lower that metal by about 8 meV per Sr atom), fcc Cu and fcc Al.", "Our list of phases has no other structure of this formula, so none was compared."], "values": {"formation_energy_eV_per_atom": -0.283, "energy_above_hull_meV_per_atom": 50, "cohesive_energy_eV_per_atom": 3.78, "band_gap_eV": 0.0, "states_at_fermi_level_per_eV_per_atom": 0.3, "unenhanced_sommerfeld_coefficient_mJ_per_K2_per_mol_of_atoms": 0.72, "density_g_per_cm3": 4.32, "volume_Å3_per_atom": 17.66, "magnetic_order": "none", "dimensions_of_bonding": 3, "is_polar": false, "nearest_neighbours_Å": {"Cu–Al": 2.42, "Sr–Cu": 3.35}, "neighbours": {"Sr": "7 Cu (2 at 3.35, 4 at 3.41 and 1 at 3.57 Å), 12 Al at 3.56 to 3.76 Å and 2 Sr at 4.00 Å", "Cu1": "6 Al at 2.52 Å and 3 Sr (2 at 3.35 and 1 at 3.57 Å) [2 more Al at 3.55 Å]", "Cu2": "7 Al at 2.42 to 2.65 Å, 1 Cu at 2.90 Å and 2 Sr at 3.41 Å", "Al1": "4 Cu at 2.47 Å, 6 Al (2 at 2.63 and 4 at 2.85 Å) and 2 Sr at 3.75 Å [2 more Cu at 3.55 Å]", "Al2": "4 Cu (1 at 2.42, 1 at 2.52 and 2 at 2.65 Å), 5 Al (1 at 2.63, 2 at 2.87 and 2 at 2.89 Å) and 2 Sr at 3.56 Å", "Al3": "4 Cu (1 at 2.47, 2 at 2.52 and 1 at 2.53 Å), 5 Al (1 at 2.56, 2 at 2.85 and 2 at 2.87 Å) and 3 Sr (2 at 3.61 and 1 at 3.76 Å)"}, "lowest_mixture_of_other_formulas": [{"formula": "SrCu2Al5", "space_group": "Immm", "share_of_atoms": 0.622, "formation_energy_eV_per_atom": -0.324, "structure_is_from": "Alexandria"}, {"formula": "SrCu7Al6", "space_group": "Cmcm", "share_of_atoms": 0.311, "formation_energy_eV_per_atom": -0.351, "structure_is_by_analogy": true}, {"formula": "SrCu2Al3", "space_group": "Cmcm", "share_of_atoms": 0.067, "formation_energy_eV_per_atom": -0.341, "structure_is_from": "OQMD"}], "energy_above_that_mixture_meV_per_atom": 50}, "structure": {"cell": {"a": 3.998, "b": 12.508, "c": 12.71}, "sites": [["Sr", "4c", 0, 0.1588, 0.25], ["Cu", "4c", 0, 0.8734, 0.25], ["Cu", "8f", 0, 0.3909, 0.5386], ["Al", "4a", 0, 0, 0], ["Al", "8f", 0, 0.1995, 0.5653], ["Al", "8f", 0, 0.441, 0.1492]], "relaxed_in": "r²SCAN", "before_relaxation": {"source": "a calculated one from the Alexandria database", "space_group": "Cmcm", "cell": {"a": 4.009, "b": 12.68, "c": 12.778}, "sites": [["Sr", "4c", 0, 0.1575, 0.25], ["Cu", "4c", 0, 0.8707, 0.25], ["Cu", "8f", 0, 0.3899, 0.5405], ["Al", "4a", 0, 0, 0], ["Al", "8f", 0, 0.1992, 0.565], ["Al", "8f", 0, 0.4408, 0.1489]]}}, "notes_on_the_results": {"notes": ["The relaxed crystal is itself among the listed phases, one from Alexandria.", "No lower state came from starting with parallel spins."]}, "run_times": {"relaxation_and_ground_state": ["The learned potential PET-MAD, first guess at the structure, which DFT may not use (18 atoms): 13 s on 4 vCPUs (AMD EPYC).", "r²SCAN single point, 5 runs (18 atoms): from 16 s (40 k-points, spin-polarised) to 54 s (324 k-points) on 4 vCPUs, summing to 2.1 min.", "r²SCAN relaxation, 2 runs (18 atoms): 22 s (108 k-points, 5 steps) and 4.0 min (324 k-points, 4 steps) on 4 vCPUs.", "r²SCAN single point with band energies (18 atoms, 180 k-points, bands at 124 k-points): 71 s on 4 vCPUs (Intel Xeon Platinum 8259CL).", "Together these used 31 vCPU-minutes."]}}